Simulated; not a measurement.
{"formula": "Mg2Ir5GaB2", "space_group": "P4/mbm", "property": "surface energy and work function", "of": {"face": "(2 1 0)", "terminations": ["Mg, with IrGa (out of Ir3Ga) at 0.12 Å and Mg at 0.86 Å beneath it as cut", "Mg, with 2 Ir (out of Ir3Ga) at 0.12 Å and Mg at 0.86 Å beneath it as cut"]}, "method": {"name": "r²SCAN on a slab", "program": "dft", "known_error": "In our r²SCAN tests, work functions were 0.2 eV too low on average and up to 0.7 (37 faces of 16 crystals), and five elements' mean surface energies within 21% of measurement; compounds' are untested."}, "notes": ["The surface stress is rough: in our test on one face of a metal, it went from 0.8 to 1.9 N/m with the mesh and the thickness.", "The cut isn't flat, but goes round some atoms.", "The cut breaks 22.8 Mg–Ir (2.76 to 2.94 Å), 13.0 Ir–Ga (2.58 Å), 13.0 Ir–Ir (2.77 to 3.01 Å), 6.5 Mg–B (2.63 to 2.88 Å) and 3.3 Ir–B (2.22 Å) bonds per nm², for the two new faces together.", "The slab's two sides differ, so its energy and stress are their means, and any pair of numbers is in the order of the terminations.", "The slab is bare and stoichiometric. A learned potential (PET-OMat) chose its cut and starting positions, from which r²SCAN relaxed it, with its middle held. A reconstruction may have been missed, and no other thickness was tried.", "The values leave out spin–orbit coupling."], "caution": "Some of these results are doubtful; see the notes after them.", "structure": {"cell": {"a": 9.399, "c": 2.926}, "sites": [["Mg", "4g", 0.1762, 0.6762, 0], ["Ir", "2c", 0, 0.5, 0.5], ["Ir", "8j", 0.0717, 0.2147, 0.5], ["Ga", "2a", 0, 0, 0], ["B", "4g", 0.3742, 0.8742, 0]], "relaxed_in": "r²SCAN", "starting_structure": "a calculated one from the Materials Project", "slab": {"atoms": 60, "thickness_A": 12.6, "surface_cell": {"a": 2.93, "b": 21.02, "gamma": 90.0}}}, "values": {"mean_surface_energy_J_per_m2": 2.18, "work_function_eV": [4.44, 4.62], "mean_tensile_surface_stress_averaged_over_directions_N_per_m": 2.5, "outer_atoms_move_out_from_slab_middle_A": [{"Mg": -0.09}, {"Mg": -0.17}]}, "ground_state": {"method": "r²SCAN", "program": "dft", "energy_above_hull_meV_per_atom": 0, "magnetic_order": "none"}, "notes_on_the_results": {"notes": ["The final run, on a finer mesh than the relaxation's, leaves forces of up to 0.18 eV/Å, so the moves are rough.", "Another cut of this face gives 2.19 J/m², as the mean of its two sides."]}, "run_times": {"this_property": ["The learned potential PET-OMat, first guess at the structure, which DFT may not use (20 atoms): 9 s on 4 vCPUs (AMD EPYC).", "The learned potential PET-OMat, screening and relaxations of candidate slabs, 3 runs (at most 112 atoms): from 38 s (1 face) to 3.7 min (9 faces) on 16 vCPUs (AMD EPYC), summing to 5.8 min.", "r²SCAN relaxation in a fixed cell, 5 runs (cell with vacuum): from 53 s (40 atoms, 39 k-points, 5 steps) to 4.0 min (60 atoms, 26 k-points, 7 steps) on 16 vCPUs, summing to 9.3 min.", "r²SCAN relaxation in a fixed cell (60 atoms, 26 k-points, cell with vacuum, 5 steps): 8 s on one H100 GPU.", "r²SCAN single point, 5 runs: from 36 s (20 atoms, 950 k-points) to 4.4 min (60 atoms, 57 k-points, cell with vacuum) on 16 vCPUs, summing to 10 min.", "r²SCAN single point, 2 runs: 5 s (40 atoms, 500 k-points) and 7 s (80 atoms, 50 k-points, cell with vacuum) on one H100 GPU.", "r²SCAN single point, 2 runs: 3.0 min (20 atoms, 912 k-points) and 12 min (40 atoms, 114 k-points, cell with vacuum) on 4 vCPUs (Intel Xeon Platinum 8259CL).", "r²SCAN single point (20 atoms, 798 k-points): 7.5 min on 4 vCPUs (AMD EPYC 7571).", "Together these used 8.2 vCPU-hours and 20 s of an H100.", "These runs were for 6 cuts of its faces together."]}}